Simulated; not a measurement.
{"material": "amorphous Ba₀.₅P₀.₅O₁.₅N₀.₁₇ on GaN", "family": "amorphous insulators on GaN and silicon carbide", "design": {"channel": "GaN", "host": "Ba", "guest": "P", "share": 0.5, "nitrogen": 0.1}, "what": "one periodic stack of amorphous Ba₀.₅P₀.₅O₁.₅N₀.₁₇ and GaN(0001), with two interfaces", "formula": "Ba20Ga120H18N128O67P20", "method": "Quenched from the melt with the learned potential PET-MAD, and partly relaxed in r²SCAN with the channel's inner planes held. The barriers use this stack's line-up, HSE06 edges for the channel, and dielectric-dependent PBE0 edges for the vibrating glass. The channel is two mirrored halves, whose backs are capped with hydrogen and face each other across a gap.", "check_against_measurements": {"summary": "Barriers for holes were compared with 18 photoemission values from three groups, mostly of simple oxides on GaN. A change of insulator within one group's values was 0.63 eV off, against 1.03 eV for predicting no change, but among the metal oxides alone it was hardly better than predicting no change. Barriers for electrons failed the same check (1.6 eV off, no better than no change), and oxynitrides, the interface's own dipole and the other properties are unchecked.", "properties": {"barrier for holes": {"bar": "missed, with an error in a change of 0.63 eV, where 0.5 was allowed and predicting no change gives 1.03", "least_change_taken_as_resolved": "0.65 eV"}}, "failed": {"barrier for electrons": "an error in a change of 1.63 eV, against a bar of 0.50 and 1.60 for predicting no change"}}, "known_limit": "Against 12 measured cases on GaN and SiC, ten of this method's conduction edges were within about 0.8 eV, as often high as low. MgO's was about 3 eV too low, and that of an oxide of Al and Ti 1.5 eV too high. So a change in the barrier for electrons between insulators was no better than predicting none.", "caveats": ["By our own rule, a cell is partly crystallised if its cations' strongest Bragg peak is over half a perfect crystal's. Glassy ones have 0.15 to 0.4 of it, and some lie between.", "The hybrid's gaps of these glasses can miss those of real films by about 2 eV either way. Silica's is 9.9 eV against a measured 8.9 (Afanas'ev and Stesmans, 2000), and MgO's barriers on GaN are 2.3 eV for holes and 0.1 for electrons, against a measured 1.2 and 2.8 (Supardan and colleagues, 2019)."], "quench_ps": 13.8, "partly_crystallised": false, "strongest_bragg_peak_of_the_cations": 0.21, "barriers_ev": {"electrons": 3.327, "holes": 0.484}, "r2scan_gap_at_one_k_point_ev": 1.441, "largest_force_left_ev_angstrom": 0.275, "structure_from_learned_potential": {"lattice_angstrom": [[9.567, 5.524, 0.0], [-9.567, 5.524, 0.0], [0.0, 0.0, 49.139]], "sites_fractional": [["Ga", 0.0054, 0.5066, 0.5705], ["Ga", 0.1739, 0.8363, 0.571], ["Ga", 0.0016, 0.0091, 0.57], ["Ga", 0.1699, 0.336, 0.57], ["Ga", 0.3299, 0.6657, 0.5693], ["Ga", 0.3344, 0.1597, 0.5705], ["Ga", 0.5047, 0.5009, 0.5705], ["Ga", 0.6692, 0.8338, 0.57], ["Ga", 0.508, 0.9951, 0.5727], ["Ga", 0.67, 0.3371, 0.5711], ["Ga", 0.8354, 0.667, 0.57], ["Ga", 0.8398, 0.1744, 0.5736], ["N", 0.168, 0.671, 0.5559], ["N", 0.343, 0.9993, 0.5579], ["N", 0.1729, 0.1689, 0.5575], ["N", 0.3385, 0.5013, 0.5585], ["N", 0.5005, 0.8296, 0.5578], ["N", 0.4998, 0.3305, 0.5585], ["N", 0.6692, 0.6676, 0.5574], ["N", 0.8326, 0.0039, 0.5577], ["N", 0.6695, 0.1687, 0.56], ["N", 0.8356, 0.501, 0.5576], ["N", 0.0037, 0.8384, 0.5599], ["N", 0.0053, 0.34, 0.5576], ["Ga", 0.1664, 0.6671, 0.5173], ["Ga", 0.335, 0.9995, 0.5182], ["Ga", 0.1678, 0.1671, 0.5178], ["Ga", 0.334, 0.5, 0.5181], ["Ga", 0.4999, 0.8332, 0.518], ["Ga", 0.4999, 0.3325, 0.5183], ["Ga", 0.6668, 0.667, 0.5178], ["Ga", 0.833, 0.0011, 0.5182], ["Ga", 0.6673, 0.1667, 0.5191], ["Ga", 0.8339, 0.4998, 0.518], ["Ga", 0.0009, 0.8341, 0.5186], ["Ga", 0.0002, 0.3341, 0.5182], ["N", 0.0, 0.5, 0.5051], ["N", 0.1667, 0.8333, 0.5051], ["N", 0.0, 0.0, 0.5051], ["N", 0.1667, 0.3333, 0.5051], ["N", 0.3333, 0.6667, 0.5051], ["N", 0.3333, 0.1667, 0.5051], ["N", 0.5, 0.5, 0.5051], ["N", 0.6667, 0.8333, 0.5051], ["N", 0.5, 0.0, 0.5051], ["N", 0.6667, 0.3333, 0.5051], ["N", 0.8333, 0.6667, 0.5051], ["N", 0.8333, 0.1667, 0.5051], ["Ga", 0.0, 0.5, 0.4653], ["Ga", 0.1667, 0.8333, 0.4653], ["Ga", 0.0, 0.0, 0.4653], ["Ga", 0.1667, 0.3333, 0.4653], ["Ga", 0.3333, 0.6667, 0.4653], ["Ga", 0.3333, 0.1667, 0.4653], ["Ga", 0.5, 0.5, 0.4653], ["Ga", 0.6667, 0.8333, 0.4653], ["Ga", 0.5, 0.0, 0.4653], ["Ga", 0.6667, 0.3333, 0.4653], ["Ga", 0.8333, 0.6667, 0.4653], ["Ga", 0.8333, 0.1667, 0.4653], ["N", 0.1667, 0.6667, 0.4523], ["N", 0.3333, 1.0, 0.4523], ["N", 0.1667, 0.1667, 0.4523], ["N", 0.3333, 0.5, 0.4523], ["N", 0.5, 0.8333, 0.4523], ["N", 0.5, 0.3333, 0.4523], ["N", 0.6667, 0.6667, 0.4523], ["N", 0.8333, 1.0, 0.4523], ["N", 0.6667, 0.1667, 0.4523], ["N", 0.8333, 0.5, 0.4523], ["N", 0.0, 0.8333, 0.4523], ["N", 1.0, 0.3333, 0.4523], ["Ga", 0.1667, 0.6667, 0.4124], ["Ga", 0.3333, 1.0, 0.4124], ["Ga", 0.1667, 0.1667, 0.4124], ["Ga", 0.3333, 0.5, 0.4124], ["Ga", 0.5, 0.8333, 0.4124], ["Ga", 0.5, 0.3333, 0.4124], ["Ga", 0.6667, 0.6667, 0.4124], ["Ga", 0.8333, 1.0, 0.4124], ["Ga", 0.6667, 0.1667, 0.4124], ["Ga", 0.8333, 0.5, 0.4124], ["Ga", 0.0, 0.8333, 0.4124], ["Ga", 1.0, 0.3333, 0.4124], ["N", 0.0, 0.5, 0.3994], ["N", 0.1667, 0.8333, 0.3994], ["N", 0.0, 0.0, 0.3994], ["N", 0.1667, 0.3333, 0.3994], ["N", 0.3333, 0.6667, 0.3994], ["N", 0.3333, 0.1667, 0.3994], ["N", 0.5, 0.5, 0.3994], ["N", 0.6667, 0.8333, 0.3994], ["N", 0.5, 0.0, 0.3994], ["N", 0.6667, 0.3333, 0.3994], ["N", 0.8333, 0.6667, 0.3994], ["N", 0.8333, 0.1667, 0.3994], ["Ga", 0.0, 0.5, 0.3596], ["Ga", 0.1667, 0.8333, 0.3596], ["Ga", 0.0, 0.0, 0.3596], ["Ga", 0.1667, 0.3333, 0.3596], ["Ga", 0.3333, 0.6667, 0.3596], ["Ga", 0.3333, 0.1667, 0.3596], ["Ga", 0.5, 0.5, 0.3596], ["Ga", 0.6667, 0.8333, 0.3596], ["Ga", 0.5, 0.0, 0.3596], ["Ga", 0.6667, 0.3333, 0.3596], ["Ga", 0.8333, 0.6667, 0.3596], ["Ga", 0.8333, 0.1667, 0.3596], ["N", 0.1667, 0.6667, 0.3465], ["N", 0.3333, 1.0, 0.3465], ["N", 0.1667, 0.1667, 0.3465], ["N", 0.3333, 0.5, 0.3465], ["N", 0.5, 0.8333, 0.3465], ["N", 0.5, 0.3333, 0.3465], ["N", 0.6667, 0.6667, 0.3465], ["N", 0.8333, 1.0, 0.3465], ["N", 0.6667, 0.1667, 0.3465], ["N", 0.8333, 0.5, 0.3465], ["N", 0.0, 0.8333, 0.3465], ["N", 1.0, 0.3333, 0.3465], ["H", 0.3333, 1.0, 0.3258], ["H", 0.1667, 0.1667, 0.3258], ["H", 0.3333, 0.5, 0.3258], ["H", 0.5, 0.8333, 0.3258], ["H", 0.6667, 0.6667, 0.3258], ["H", 0.6667, 0.1667, 0.3258], ["H", 0.8333, 0.5, 0.3258], ["H", 0.0, 0.8333, 0.3258], ["H", 1.0, 0.3333, 0.3258], ["Ga", 0.9979, 0.4991, 0.0008], ["Ga", 0.1694, 0.8346, 0.0003], ["Ga", 0.9982, 0.0036, 0.9996], ["Ga", 0.1695, 0.3345, 0.9996], ["Ga", 0.3347, 0.6674, 0.0013], ["Ga", 0.3324, 0.1686, 0.0001], ["Ga", 0.4982, 0.4987, 0.0001], ["Ga", 0.6706, 0.8387, 0.9995], ["Ga", 0.501, 0.0009, 0.0014], ["Ga", 0.6656, 0.3353, 0.0024], ["Ga", 0.8351, 0.6669, 0.9995], ["Ga", 0.8338, 0.1721, 0.0012], ["N", 0.1653, 0.6659, 0.0128], ["N", 0.334, 0.0029, 0.0129], ["N", 0.1649, 0.1646, 0.0133], ["N", 0.3357, 0.5035, 0.0136], ["N", 0.5031, 0.8344, 0.0133], ["N", 0.4989, 0.3338, 0.0136], ["N", 0.6672, 0.6681, 0.0114], ["N", 0.8333, 0.0046, 0.0132], ["N", 0.6646, 0.1668, 0.0139], ["N", 0.8337, 0.5025, 0.014], ["N", 0.0021, 0.8363, 0.0117], ["N", 0.0036, 0.3354, 0.0133], ["Ga", 0.1663, 0.6663, 0.0529], ["Ga", 0.3334, 0.0009, 0.0529], ["Ga", 0.1663, 0.1663, 0.0528], ["Ga", 0.3335, 0.5002, 0.053], ["Ga", 0.5009, 0.8334, 0.053], ["Ga", 0.4995, 0.3333, 0.0532], ["Ga", 0.6666, 0.6667, 0.0522], ["Ga", 0.8335, 0.0007, 0.0529], ["Ga", 0.6664, 0.1664, 0.0535], ["Ga", 0.8338, 0.5009, 0.0533], ["Ga", 0.0005, 0.8341, 0.0523], ["Ga", 0.0012, 0.3337, 0.0529], ["N", 0.0, 0.5, 0.0659], ["N", 0.1667, 0.8333, 0.0659], ["N", 0.0, 0.0, 0.0659], ["N", 0.1667, 0.3333, 0.0659], ["N", 0.3333, 0.6667, 0.0659], ["N", 0.3333, 0.1667, 0.0659], ["N", 0.5, 0.5, 0.0659], ["N", 0.6667, 0.8333, 0.0659], ["N", 0.5, 0.0, 0.0659], ["N", 0.6667, 0.3333, 0.0659], ["N", 0.8333, 0.6667, 0.0659], ["N", 0.8333, 0.1667, 0.0659], ["Ga", 0.0, 0.5, 0.1057], ["Ga", 0.1667, 0.8333, 0.1057], ["Ga", 0.0, 0.0, 0.1057], ["Ga", 0.1667, 0.3333, 0.1057], ["Ga", 0.3333, 0.6667, 0.1057], ["Ga", 0.3333, 0.1667, 0.1057], ["Ga", 0.5, 0.5, 0.1057], ["Ga", 0.6667, 0.8333, 0.1057], ["Ga", 0.5, 0.0, 0.1057], ["Ga", 0.6667, 0.3333, 0.1057], ["Ga", 0.8333, 0.6667, 0.1057], ["Ga", 0.8333, 0.1667, 0.1057], ["N", 0.1667, 0.6667, 0.1187], ["N", 0.3333, 1.0, 0.1187], ["N", 0.1667, 0.1667, 0.1187], ["N", 0.3333, 0.5, 0.1187], ["N", 0.5, 0.8333, 0.1187], ["N", 0.5, 0.3333, 0.1187], ["N", 0.6667, 0.6667, 0.1187], ["N", 0.8333, 1.0, 0.1187], ["N", 0.6667, 0.1667, 0.1187], ["N", 0.8333, 0.5, 0.1187], ["N", 0.0, 0.8333, 0.1187], ["N", 1.0, 0.3333, 0.1187], ["Ga", 0.1667, 0.6667, 0.1586], ["Ga", 0.3333, 1.0, 0.1586], ["Ga", 0.1667, 0.1667, 0.1586], ["Ga", 0.3333, 0.5, 0.1586], ["Ga", 0.5, 0.8333, 0.1586], ["Ga", 0.5, 0.3333, 0.1586], ["Ga", 0.6667, 0.6667, 0.1586], ["Ga", 0.8333, 1.0, 0.1586], ["Ga", 0.6667, 0.1667, 0.1586], ["Ga", 0.8333, 0.5, 0.1586], ["Ga", 0.0, 0.8333, 0.1586], ["Ga", 1.0, 0.3333, 0.1586], ["N", 0.0, 0.5, 0.1716], ["N", 0.1667, 0.8333, 0.1716], ["N", 0.0, 0.0, 0.1716], ["N", 0.1667, 0.3333, 0.1716], ["N", 0.3333, 0.6667, 0.1716], ["N", 0.3333, 0.1667, 0.1716], ["N", 0.5, 0.5, 0.1716], ["N", 0.6667, 0.8333, 0.1716], ["N", 0.5, 0.0, 0.1716], ["N", 0.6667, 0.3333, 0.1716], ["N", 0.8333, 0.6667, 0.1716], ["N", 0.8333, 0.1667, 0.1716], ["Ga", 0.0, 0.5, 0.2114], ["Ga", 0.1667, 0.8333, 0.2114], ["Ga", 0.0, 0.0, 0.2114], ["Ga", 0.1667, 0.3333, 0.2114], ["Ga", 0.3333, 0.6667, 0.2114], ["Ga", 0.3333, 0.1667, 0.2114], ["Ga", 0.5, 0.5, 0.2114], ["Ga", 0.6667, 0.8333, 0.2114], ["Ga", 0.5, 0.0, 0.2114], ["Ga", 0.6667, 0.3333, 0.2114], ["Ga", 0.8333, 0.6667, 0.2114], ["Ga", 0.8333, 0.1667, 0.2114], ["N", 0.1667, 0.6667, 0.2244], ["N", 0.3333, 1.0, 0.2244], ["N", 0.1667, 0.1667, 0.2244], ["N", 0.3333, 0.5, 0.2244], ["N", 0.5, 0.8333, 0.2244], ["N", 0.5, 0.3333, 0.2244], ["N", 0.6667, 0.6667, 0.2244], ["N", 0.8333, 1.0, 0.2244], ["N", 0.6667, 0.1667, 0.2244], ["N", 0.8333, 0.5, 0.2244], ["N", 0.0, 0.8333, 0.2244], ["N", 1.0, 0.3333, 0.2244], ["H", 0.3333, 1.0, 0.2452], ["H", 0.1667, 0.1667, 0.2452], ["H", 0.3333, 0.5, 0.2452], ["H", 0.5, 0.8333, 0.2452], ["H", 0.6667, 0.6667, 0.2452], ["H", 0.6667, 0.1667, 0.2452], ["H", 0.8333, 0.5, 0.2452], ["H", 0.0, 0.8333, 0.2452], ["H", 1.0, 0.3333, 0.2452], ["O", 0.9677, 0.0047, 0.962], ["Ba", 0.1791, 0.9571, 0.9118], ["P", 0.3321, 0.3303, 0.9518], ["O", 0.155, 0.9781, 0.6457], ["P", 0.8194, 0.3416, 0.9535], ["O", 0.7199, 0.5564, 0.9189], ["O", 0.9593, 0.4686, 0.9633], ["Ba", 0.1036, 0.4479, 0.7161], ["O", 0.4714, 0.7594, 0.6426], ["O", 0.3225, 0.1128, 0.6082], ["O", 0.3362, 0.333, 0.9205], ["O", 0.034, 0.1883, 0.6496], ["Ba", 0.1969, 0.8257, 0.6866], ["O", 0.9803, 0.6993, 0.9179], ["P", 0.6024, 0.4195, 0.8072], ["N", 0.0036, 0.6704, 0.7438], ["O", 0.4513, 0.3854, 0.8106], ["Ba", 0.3688, 0.89, 0.8397], ["O", 0.6203, 0.1418, 0.7559], ["O", 0.2781, 0.6402, 0.6055], ["O", 0.8958, 0.279, 0.8668], ["O", 0.6987, 0.8633, 0.9616], ["Ba", 0.2913, 0.52, 0.8108], ["P", 0.051, 0.3929, 0.8611], ["O", 0.0982, 0.4925, 0.8855], ["N", 0.8202, 0.2898, 0.7904], ["P", 0.2734, 0.9847, 0.6283], ["Ba", 0.6538, 0.4019, 0.7338], ["O", 0.1586, 0.3144, 0.6078], ["O", 0.3368, 0.4479, 0.6976], ["O", 0.4102, 0.6753, 0.8527], ["Ba", 0.8731, 0.0504, 0.8474], ["O", 0.5831, 0.0591, 0.8045], ["O", 0.0849, 0.793, 0.8438], ["O", 0.0844, 0.0068, 0.8629], ["N", 0.6658, 0.5157, 0.6517], ["P", 0.3301, 0.3305, 0.7166], ["O", 0.3048, 0.7034, 0.7147], ["O", 0.2057, 0.941, 0.7404], ["O", 0.9159, 0.6937, 0.6719], ["O", 0.6839, 0.1245, 0.7073], ["Ba", 0.0488, 0.2996, 0.9214], ["N", 0.8355, 0.8191, 0.9241], ["O", 0.6201, 0.6658, 0.8697], ["O", 0.4012, 0.0768, 0.882], ["O", 0.661, 0.9433, 0.7426], ["O", 0.6798, 0.3774, 0.6094], ["Ba", 0.7059, 0.209, 0.6518], ["Ba", 0.864, 0.5239, 0.8781], ["N", 0.8814, 0.2091, 0.6105], ["Ba", 0.885, 0.8774, 0.645], ["O", 0.2146, 0.838, 0.9629], ["Ba", 0.3629, 0.2567, 0.8621], ["P", 0.9287, 0.2492, 0.7755], ["O", 0.4744, 0.4629, 0.9624], ["O", 0.5791, 0.2778, 0.7896], ["O", 0.832, 0.043, 0.9244], ["P", 0.7196, 0.0981, 0.7353], ["P", 0.5893, 0.8793, 0.6277], ["O", 0.8224, 0.2094, 0.9644], ["Ba", 0.9958, 0.5955, 0.7992], ["Ba", 0.3796, 0.8537, 0.7567], ["N", 0.8762, 0.2031, 0.7443], ["P", 0.1723, 0.6739, 0.6193], ["O", 0.0593, 0.4749, 0.8353], ["Ba", 0.5146, 0.7185, 0.6926], ["Ba", 0.3237, 0.3025, 0.6502], ["O", 0.9374, 0.1327, 0.7914], ["Ba", 0.5981, 0.0713, 0.9075], ["P", 0.0908, 0.9321, 0.8365], ["O", 0.2651, 0.7196, 0.7969], ["O", 0.9676, 0.9044, 0.8176], ["P", 0.8473, 0.6828, 0.9313], ["O", 0.5528, 0.9744, 0.6095], ["O", 0.6977, 0.6014, 0.7002], ["O", 0.3535, 0.8415, 0.9219], ["O", 0.8542, 0.6685, 0.9626], ["O", 0.6887, 0.3396, 0.9649], ["O", 0.6646, 0.8244, 0.6079], ["P", 0.055, 0.8253, 0.746], ["O", 0.4785, 0.97, 0.9635], ["O", 0.4134, 0.3898, 0.7435], ["P", 0.0108, 0.1948, 0.6192], ["O", 0.2307, 0.0334, 0.8218], ["O", 0.074, 0.3811, 0.774], ["O", 0.6901, 0.5403, 0.7878], ["O", 0.6391, 0.8077, 0.8273], ["O", 0.1691, 0.6578, 0.6495], ["P", 0.6719, 0.5086, 0.62], ["P", 0.7733, 0.5649, 0.6779], ["N", 0.2117, 0.8378, 0.6096], ["O", 0.0028, 0.0554, 0.6065], ["O", 0.3368, 0.1958, 0.962], ["O", 0.3468, 0.7029, 0.9633], ["O", 0.7969, 0.6436, 0.6077], ["O", 0.6106, 0.8913, 0.8727], ["O", 0.8147, 0.3337, 0.9228], ["O", 0.674, 0.4222, 0.8335], ["O", 0.1374, 0.3182, 0.8574], ["O", 0.3918, 0.254, 0.7007], ["Ba", 0.5327, 0.6424, 0.9188], ["O", 0.0266, 0.573, 0.6064], ["P", 0.6573, 0.1894, 0.7877], ["P", 0.8352, 0.9347, 0.9429], ["P", 0.5703, 0.7559, 0.8556], ["O", 0.3917, 0.0121, 0.6475], ["O", 0.9755, 0.8969, 0.7551], ["O", 0.1752, 0.2388, 0.7246], ["P", 0.3466, 0.8351, 0.9524], ["Ba", 0.1921, 0.156, 0.7735], ["N", 0.2023, 0.3378, 0.9629], ["Ba", 0.7555, 0.8245, 0.7827], ["O", 0.53, 0.4887, 0.6085], ["O", 0.7901, 0.4401, 0.687], ["O", 0.6985, 0.9696, 0.6494]]}, "structure_after_r2scan": {"lattice_angstrom": [[9.567, 5.524, 0.0], [-9.567, 5.524, 0.0], [0.0, 0.0, 49.139]], "sites_fractional": [["Ga", 0.0047, 0.5058, 0.5705], ["Ga", 0.1732, 0.8355, 0.5711], ["Ga", 0.9993, 0.0066, 0.5703], ["Ga", 0.1679, 0.3337, 0.5707], ["Ga", 0.329, 0.6646, 0.5695], ["Ga", 0.3329, 0.159, 0.5705], ["Ga", 0.503, 0.4989, 0.5708], ["Ga", 0.6672, 0.832, 0.5705], ["Ga", 0.5066, 0.9936, 0.5728], ["Ga", 0.6683, 0.3348, 0.5707], ["Ga", 0.8336, 0.6647, 0.5705], ["Ga", 0.8387, 0.1729, 0.5738], ["N", 0.1675, 0.6706, 0.5558], ["N", 0.3421, 0.9986, 0.5579], ["N", 0.1707, 0.1671, 0.5575], ["N", 0.3366, 0.4993, 0.5588], ["N", 0.4993, 0.8284, 0.5577], ["N", 0.4983, 0.3292, 0.5582], ["N", 0.6679, 0.666, 0.5576], ["N", 0.8307, 0.0017, 0.5577], ["N", 0.6684, 0.167, 0.5598], ["N", 0.8347, 0.4999, 0.5576], ["N", 0.0019, 0.8363, 0.56], ["N", 0.005, 0.3395, 0.5576], ["Ga", 0.1664, 0.6671, 0.5174], ["Ga", 0.3351, 0.9996, 0.5184], ["Ga", 0.1675, 0.167, 0.518], ["Ga", 0.3336, 0.4997, 0.5184], ["Ga", 0.4998, 0.8331, 0.5182], ["Ga", 0.4996, 0.3324, 0.5183], ["Ga", 0.6667, 0.6669, 0.5181], ["Ga", 0.8327, 0.0008, 0.5184], ["Ga", 0.6672, 0.1664, 0.5192], ["Ga", 0.8339, 0.4999, 0.5181], ["Ga", 0.0005, 0.8339, 0.5189], ["Ga", 0.0003, 0.3341, 0.5184], ["N", 0.0, 0.5, 0.5051], ["N", 0.1667, 0.8333, 0.5051], ["N", 0.0, 0.0, 0.5051], ["N", 0.1667, 0.3333, 0.5051], ["N", 0.3333, 0.6667, 0.5051], ["N", 0.3333, 0.1667, 0.5051], ["N", 0.5, 0.5, 0.5051], ["N", 0.6667, 0.8333, 0.5051], ["N", 0.5, 0.0, 0.5051], ["N", 0.6667, 0.3333, 0.5051], ["N", 0.8333, 0.6667, 0.5051], ["N", 0.8333, 0.1667, 0.5051], ["Ga", 0.0, 0.5, 0.4653], ["Ga", 0.1667, 0.8333, 0.4653], ["Ga", 0.0, 0.0, 0.4653], ["Ga", 0.1667, 0.3333, 0.4653], ["Ga", 0.3333, 0.6667, 0.4653], ["Ga", 0.3333, 0.1667, 0.4653], ["Ga", 0.5, 0.5, 0.4653], ["Ga", 0.6667, 0.8333, 0.4653], ["Ga", 0.5, 0.0, 0.4653], ["Ga", 0.6667, 0.3333, 0.4653], ["Ga", 0.8333, 0.6667, 0.4653], ["Ga", 0.8333, 0.1667, 0.4653], ["N", 0.1667, 0.6667, 0.4523], ["N", 0.3333, 1.0, 0.4523], ["N", 0.1667, 0.1667, 0.4523], ["N", 0.3333, 0.5, 0.4523], ["N", 0.5, 0.8333, 0.4523], ["N", 0.5, 0.3333, 0.4523], ["N", 0.6667, 0.6667, 0.4523], ["N", 0.8333, 1.0, 0.4523], ["N", 0.6667, 0.1667, 0.4523], ["N", 0.8333, 0.5, 0.4523], ["N", 0.0, 0.8333, 0.4523], ["N", 1.0, 0.3333, 0.4523], ["Ga", 0.1667, 0.6667, 0.4124], ["Ga", 0.3333, 1.0, 0.4124], ["Ga", 0.1667, 0.1667, 0.4124], ["Ga", 0.3333, 0.5, 0.4124], ["Ga", 0.5, 0.8333, 0.4124], ["Ga", 0.5, 0.3333, 0.4124], ["Ga", 0.6667, 0.6667, 0.4124], ["Ga", 0.8333, 1.0, 0.4124], ["Ga", 0.6667, 0.1667, 0.4124], ["Ga", 0.8333, 0.5, 0.4124], ["Ga", 0.0, 0.8333, 0.4124], ["Ga", 1.0, 0.3333, 0.4124], ["N", 0.0, 0.5, 0.3994], ["N", 0.1667, 0.8333, 0.3994], ["N", 0.0, 0.0, 0.3994], ["N", 0.1667, 0.3333, 0.3994], ["N", 0.3333, 0.6667, 0.3994], ["N", 0.3333, 0.1667, 0.3994], ["N", 0.5, 0.5, 0.3994], ["N", 0.6667, 0.8333, 0.3994], ["N", 0.5, 0.0, 0.3994], ["N", 0.6667, 0.3333, 0.3994], ["N", 0.8333, 0.6667, 0.3994], ["N", 0.8333, 0.1667, 0.3994], ["Ga", 0.0, 0.5, 0.3596], ["Ga", 0.1667, 0.8333, 0.3596], ["Ga", 0.0, 0.0, 0.3596], ["Ga", 0.1667, 0.3333, 0.3596], ["Ga", 0.3333, 0.6667, 0.3596], ["Ga", 0.3333, 0.1667, 0.3596], ["Ga", 0.5, 0.5, 0.3596], ["Ga", 0.6667, 0.8333, 0.3596], ["Ga", 0.5, 0.0, 0.3596], ["Ga", 0.6667, 0.3333, 0.3596], ["Ga", 0.8333, 0.6667, 0.3596], ["Ga", 0.8333, 0.1667, 0.3596], ["N", 0.1667, 0.6667, 0.3465], ["N", 0.3333, 1.0, 0.3465], ["N", 0.1667, 0.1667, 0.3465], ["N", 0.3333, 0.5, 0.3465], ["N", 0.5, 0.8333, 0.3465], ["N", 0.5, 0.3333, 0.3465], ["N", 0.6667, 0.6667, 0.3465], ["N", 0.8333, 1.0, 0.3465], ["N", 0.6667, 0.1667, 0.3465], ["N", 0.8333, 0.5, 0.3465], ["N", 0.0, 0.8333, 0.3465], ["N", 1.0, 0.3333, 0.3465], ["H", 0.3333, 1.0, 0.3258], ["H", 0.1667, 0.1667, 0.3258], ["H", 0.3333, 0.5, 0.3258], ["H", 0.5, 0.8333, 0.3258], ["H", 0.6667, 0.6667, 0.3258], ["H", 0.6667, 0.1667, 0.3258], ["H", 0.8333, 0.5, 0.3258], ["H", 0.0, 0.8333, 0.3258], ["H", 1.0, 0.3333, 0.3258], ["Ga", 0.9945, 0.4958, 1.0], ["Ga", 0.1674, 0.8328, 0.9999], ["Ga", 0.9959, 0.0019, 0.999], ["Ga", 0.1667, 0.3328, 0.9991], ["Ga", 0.3326, 0.6656, 0.001], ["Ga", 0.3301, 0.1668, 0.9998], ["Ga", 0.4955, 0.4961, 0.9997], ["Ga", 0.6681, 0.8348, 0.9997], ["Ga", 0.4995, 0.9993, 0.0009], ["Ga", 0.6636, 0.333, 0.0023], ["Ga", 0.8327, 0.6643, 0.9994], ["Ga", 0.8316, 0.1693, 0.0013], ["N", 0.1625, 0.6634, 0.0125], ["N", 0.3324, 0.0011, 0.0128], ["N", 0.1625, 0.1626, 0.0132], ["N", 0.3337, 0.502, 0.0135], ["N", 0.5015, 0.8329, 0.0132], ["N", 0.4971, 0.332, 0.0135], ["N", 0.6649, 0.6647, 0.0117], ["N", 0.8312, 0.0018, 0.0131], ["N", 0.6626, 0.1645, 0.0141], ["N", 0.832, 0.5004, 0.0139], ["N", 0.0002, 0.8348, 0.0115], ["N", 0.0012, 0.3336, 0.0133], ["Ga", 0.1657, 0.6658, 0.0526], ["Ga", 0.3333, 0.0008, 0.0527], ["Ga", 0.1658, 0.166, 0.0525], ["Ga", 0.3333, 0.5001, 0.0528], ["Ga", 0.5007, 0.8333, 0.0529], ["Ga", 0.4993, 0.3331, 0.053], ["Ga", 0.6662, 0.666, 0.0522], ["Ga", 0.8333, 0.0004, 0.0528], ["Ga", 0.666, 0.166, 0.0534], ["Ga", 0.8337, 0.5006, 0.0531], ["Ga", 0.0003, 0.8341, 0.0521], ["Ga", 0.001, 0.3337, 0.0527], ["N", 0.0, 0.5, 0.0659], ["N", 0.1667, 0.8333, 0.0659], ["N", 0.0, 0.0, 0.0659], ["N", 0.1667, 0.3333, 0.0659], ["N", 0.3333, 0.6667, 0.0659], ["N", 0.3333, 0.1667, 0.0659], ["N", 0.5, 0.5, 0.0659], ["N", 0.6667, 0.8333, 0.0659], ["N", 0.5, 0.0, 0.0659], ["N", 0.6667, 0.3333, 0.0659], ["N", 0.8333, 0.6667, 0.0659], ["N", 0.8333, 0.1667, 0.0659], ["Ga", 0.0, 0.5, 0.1057], ["Ga", 0.1667, 0.8333, 0.1057], ["Ga", 0.0, 0.0, 0.1057], ["Ga", 0.1667, 0.3333, 0.1057], ["Ga", 0.3333, 0.6667, 0.1057], ["Ga", 0.3333, 0.1667, 0.1057], ["Ga", 0.5, 0.5, 0.1057], ["Ga", 0.6667, 0.8333, 0.1057], ["Ga", 0.5, 0.0, 0.1057], ["Ga", 0.6667, 0.3333, 0.1057], ["Ga", 0.8333, 0.6667, 0.1057], ["Ga", 0.8333, 0.1667, 0.1057], ["N", 0.1667, 0.6667, 0.1187], ["N", 0.3333, 1.0, 0.1187], ["N", 0.1667, 0.1667, 0.1187], ["N", 0.3333, 0.5, 0.1187], ["N", 0.5, 0.8333, 0.1187], ["N", 0.5, 0.3333, 0.1187], ["N", 0.6667, 0.6667, 0.1187], ["N", 0.8333, 1.0, 0.1187], ["N", 0.6667, 0.1667, 0.1187], ["N", 0.8333, 0.5, 0.1187], ["N", 0.0, 0.8333, 0.1187], ["N", 1.0, 0.3333, 0.1187], ["Ga", 0.1667, 0.6667, 0.1586], ["Ga", 0.3333, 1.0, 0.1586], ["Ga", 0.1667, 0.1667, 0.1586], ["Ga", 0.3333, 0.5, 0.1586], ["Ga", 0.5, 0.8333, 0.1586], ["Ga", 0.5, 0.3333, 0.1586], ["Ga", 0.6667, 0.6667, 0.1586], ["Ga", 0.8333, 1.0, 0.1586], ["Ga", 0.6667, 0.1667, 0.1586], ["Ga", 0.8333, 0.5, 0.1586], ["Ga", 0.0, 0.8333, 0.1586], ["Ga", 1.0, 0.3333, 0.1586], ["N", 0.0, 0.5, 0.1716], ["N", 0.1667, 0.8333, 0.1716], ["N", 0.0, 0.0, 0.1716], ["N", 0.1667, 0.3333, 0.1716], ["N", 0.3333, 0.6667, 0.1716], ["N", 0.3333, 0.1667, 0.1716], ["N", 0.5, 0.5, 0.1716], ["N", 0.6667, 0.8333, 0.1716], ["N", 0.5, 0.0, 0.1716], ["N", 0.6667, 0.3333, 0.1716], ["N", 0.8333, 0.6667, 0.1716], ["N", 0.8333, 0.1667, 0.1716], ["Ga", 0.0, 0.5, 0.2114], ["Ga", 0.1667, 0.8333, 0.2114], ["Ga", 0.0, 0.0, 0.2114], ["Ga", 0.1667, 0.3333, 0.2114], ["Ga", 0.3333, 0.6667, 0.2114], ["Ga", 0.3333, 0.1667, 0.2114], ["Ga", 0.5, 0.5, 0.2114], ["Ga", 0.6667, 0.8333, 0.2114], ["Ga", 0.5, 0.0, 0.2114], ["Ga", 0.6667, 0.3333, 0.2114], ["Ga", 0.8333, 0.6667, 0.2114], ["Ga", 0.8333, 0.1667, 0.2114], ["N", 0.1667, 0.6667, 0.2244], ["N", 0.3333, 1.0, 0.2244], ["N", 0.1667, 0.1667, 0.2244], ["N", 0.3333, 0.5, 0.2244], ["N", 0.5, 0.8333, 0.2244], ["N", 0.5, 0.3333, 0.2244], ["N", 0.6667, 0.6667, 0.2244], ["N", 0.8333, 1.0, 0.2244], ["N", 0.6667, 0.1667, 0.2244], ["N", 0.8333, 0.5, 0.2244], ["N", 0.0, 0.8333, 0.2244], ["N", 1.0, 0.3333, 0.2244], ["H", 0.3333, 1.0, 0.2452], ["H", 0.1667, 0.1667, 0.2452], ["H", 0.3333, 0.5, 0.2452], ["H", 0.5, 0.8333, 0.2452], ["H", 0.6667, 0.6667, 0.2452], ["H", 0.6667, 0.1667, 0.2452], ["H", 0.8333, 0.5, 0.2452], ["H", 0.0, 0.8333, 0.2452], ["H", 1.0, 0.3333, 0.2452], ["O", 0.9601, 0.0008, 0.9615], ["Ba", 0.1599, 0.9297, 0.9093], ["P", 0.3248, 0.3259, 0.9516], ["O", 0.1505, 0.9765, 0.6455], ["P", 0.8107, 0.329, 0.9533], ["O", 0.7064, 0.5449, 0.9203], ["O", 0.9511, 0.457, 0.9628], ["Ba", 0.071, 0.4379, 0.7186], ["O", 0.4699, 0.7626, 0.6441], ["O", 0.3181, 0.1122, 0.608], ["O", 0.3282, 0.3271, 0.9204], ["O", 0.0276, 0.1792, 0.6498], ["Ba", 0.1998, 0.8259, 0.6862], ["O", 0.966, 0.6737, 0.9171], ["P", 0.5607, 0.3831, 0.8074], ["N", 0.9438, 0.6107, 0.7443], ["O", 0.4136, 0.361, 0.8099], ["Ba", 0.3281, 0.8491, 0.8394], ["O", 0.5695, 0.1084, 0.754], ["O", 0.279, 0.6424, 0.6056], ["O", 0.8463, 0.2305, 0.8682], ["O", 0.693, 0.8422, 0.9619], ["Ba", 0.236, 0.4704, 0.8101], ["P", 0.999, 0.3466, 0.8611], ["O", 0.0522, 0.4509, 0.8848], ["N", 0.7659, 0.2489, 0.7896], ["P", 0.2697, 0.9852, 0.6282], ["Ba", 0.6366, 0.396, 0.7344], ["O", 0.1551, 0.3059, 0.6082], ["O", 0.2995, 0.4329, 0.695], ["O", 0.373, 0.6372, 0.8503], ["Ba", 0.8355, 0.0111, 0.845], ["O", 0.5243, 0.0197, 0.8023], ["O", 0.0445, 0.7581, 0.842], ["O", 0.051, 0.9764, 0.8596], ["N", 0.6593, 0.4997, 0.6516], ["P", 0.328, 0.3569, 0.7192], ["O", 0.2771, 0.6894, 0.7161], ["O", 0.1414, 0.884, 0.739], ["O", 0.9103, 0.6812, 0.6719], ["O", 0.6284, 0.0772, 0.7059], ["Ba", 0.032, 0.2739, 0.9211], ["N", 0.8394, 0.8106, 0.9239], ["O", 0.5742, 0.6135, 0.868], ["O", 0.3766, 0.0506, 0.8794], ["O", 0.614, 0.9093, 0.743], ["O", 0.6756, 0.3711, 0.6086], ["Ba", 0.6928, 0.2007, 0.652], ["Ba", 0.8287, 0.4951, 0.8778], ["N", 0.8792, 0.2069, 0.6105], ["Ba", 0.8779, 0.8714, 0.6468], ["O", 0.2115, 0.836, 0.9625], ["Ba", 0.3324, 0.2291, 0.8596], ["P", 0.8756, 0.2126, 0.774], ["O", 0.4668, 0.4589, 0.9623], ["O", 0.5297, 0.2437, 0.7885], ["O", 0.8106, 0.0208, 0.9242], ["P", 0.6688, 0.0621, 0.7342], ["P", 0.5867, 0.8774, 0.6282], ["O", 0.8166, 0.1985, 0.9644], ["Ba", 0.9483, 0.5542, 0.7993], ["Ba", 0.3351, 0.8255, 0.759], ["N", 0.8263, 0.1711, 0.7423], ["P", 0.1717, 0.6746, 0.6193], ["O", 0.9986, 0.4241, 0.8354], ["Ba", 0.4925, 0.7017, 0.6957], ["Ba", 0.3152, 0.2946, 0.6525], ["O", 0.8858, 0.0937, 0.7889], ["Ba", 0.5895, 0.0591, 0.9021], ["P", 0.0564, 0.8986, 0.8337], ["O", 0.2195, 0.6761, 0.7975], ["O", 0.9374, 0.8746, 0.8137], ["P", 0.8403, 0.6683, 0.9314], ["O", 0.5494, 0.9717, 0.6096], ["O", 0.6904, 0.5947, 0.6993], ["O", 0.3489, 0.8357, 0.9217], ["O", 0.852, 0.6581, 0.9628], ["O", 0.6817, 0.3291, 0.9651], ["O", 0.6559, 0.8167, 0.6081], ["P", 0.9902, 0.7651, 0.7431], ["O", 0.4758, 0.9672, 0.9632], ["O", 0.4362, 0.466, 0.7391], ["P", 0.0055, 0.1879, 0.6195], ["O", 0.1973, 0.9951, 0.819], ["O", 0.018, 0.3476, 0.7736], ["O", 0.6606, 0.5065, 0.7897], ["O", 0.6061, 0.7682, 0.8267], ["O", 0.1659, 0.6566, 0.6493], ["P", 0.6669, 0.5004, 0.62], ["P", 0.7667, 0.5539, 0.6781], ["N", 0.2116, 0.8387, 0.6096], ["O", 0.9936, 0.0464, 0.6068], ["O", 0.3301, 0.1924, 0.9622], ["O", 0.3435, 0.7007, 0.9633], ["O", 0.7915, 0.6373, 0.608], ["O", 0.577, 0.844, 0.8728], ["O", 0.8013, 0.3171, 0.9228], ["O", 0.621, 0.3713, 0.8343], ["O", 0.0883, 0.2756, 0.8568], ["O", 0.3838, 0.2664, 0.7067], ["Ba", 0.5254, 0.6341, 0.9182], ["O", 0.0271, 0.5746, 0.6059], ["P", 0.6038, 0.1518, 0.7861], ["P", 0.8265, 0.92, 0.9427], ["P", 0.5319, 0.7113, 0.8544], ["O", 0.3892, 0.0164, 0.6475], ["O", 0.9049, 0.8354, 0.7488], ["O", 0.1863, 0.2677, 0.7338], ["P", 0.344, 0.8328, 0.9522], ["Ba", 0.1157, 0.0866, 0.7719], ["N", 0.1944, 0.3341, 0.9624], ["Ba", 0.697, 0.7733, 0.7803], ["O", 0.5257, 0.4824, 0.6085], ["O", 0.7798, 0.428, 0.6881], ["O", 0.701, 0.9712, 0.6485]]}, "definitions": "The barrier for holes is the channel's valence edge less the insulator's, and that for electrons is the insulator's conduction edge less the channel's. By our own rule, the glass's valence edge passes over one filled level for every 20 anions, which in oxides usually puts it 0.2 to 0.7 eV under the highest, and with nitrogen can put it further. Its conduction edge passes over up to as many empty levels that are spread over fewer than ten atoms.", "run_times": ["r²SCAN and HSE06 on the channel's crystal (4 atoms): 11 s on 16 vCPUs (Intel Xeon).", "melt, quench and vibrations of the glass with PET-MAD, 6 runs (101 atoms): 1,425 to 1,992 s each on 4 vCPUs (AMD EPYC).", "r²SCAN relaxation of the glass in the DFT code, 4 runs (101 atoms): 252 to 942 s each on 16 vCPUs (Intel Xeon).", "levels of the glass in the DFT code, once with HSE06 and twice with dielectric-dependent PBE0, 4 runs (101 atoms): 474 to 612 s each on 16 vCPUs (Intel Xeon).", "r²SCAN relaxation of the glass in the DFT code, with no result, 2 runs: 806 to 1,921 s each on 16 vCPUs (Intel Xeon).", "melt and quench of the insulator on the channel with PET-MAD, 10 runs (283 atoms): 551 to 1,664 s each on 16 vCPUs (AMD EPYC, Intel Xeon).", "r²SCAN relaxation of the stack in the DFT code, 10 runs (373 atoms): 725 to 2,086 s each on 16 vCPUs (Intel Xeon)."]}